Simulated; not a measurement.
{"formula": "SrNiRhP2", "space_group": "I-4m2", "property": "relaxed structure and formation energy", "method": {"name": "r²SCAN", "program": "dft", "known_error": "On compounds other than oxides and halides in our tests, it missed measured formation enthalpies by 0.06 eV per atom and volumes by 1.6% on average. Its competing phases and elements may have used any of our builds. Put on one zero, their energies agreed within 0.13 meV per atom in nine of ten, but about one magnetic run in fifty ended in another state."}, "notes": ["A learned potential took the relaxation's first steps, and DFT finished it. No distortion of lower symmetry was looked for, except any that an order of spins or orbitals brings, so the crystal may be unstable against one.", "The hull is built from a list of measured and predicted phases of these elements, in the same method. Most of those were relaxed by a learned potential and then loosely by DFT, which in a few left the potential's cell as it was.", "In our tests the cohesive energies of 22 transition metals missed by 0.4 eV per atom on average, and a compound carries its elements' errors in proportion.", "The states at the Fermi level are averaged over about 0.1 eV.", "Our list of phases has no other structure of this formula, so none was compared."], "structure": {"cell": {"a": 3.926, "c": 11.552}, "sites": [["Sr", "2a", 0, 0, 0], ["Ni", "2c", 0, 0.5, 0.25], ["Rh", "2d", 0, 0.5, 0.75], ["P", "4e", 0, 0, 0.353]], "relaxed_in": "r²SCAN", "before_relaxation": {"source": "a calculated one from the Alexandria database", "space_group": "I-4m2", "cell": {"a": 3.968, "c": 11.445}, "sites": [["Sr", "2a", 0, 0, 0], ["Ni", "2c", 0, 0.5, 0.25], ["Rh", "2d", 0, 0.5, 0.75], ["P", "4e", 0, 0, 0.3549]]}}, "values": {"formation_energy_eV_per_atom": -0.921, "energy_above_hull_meV_per_atom": 68, "cohesive_energy_eV_per_atom": 4.65, "band_gap_eV": 0.0, "states_at_fermi_level_per_eV_per_atom": 0.73, "unenhanced_sommerfeld_coefficient_mJ_per_K2_per_mol_of_atoms": 1.72, "density_g_per_cm3": 5.8, "volume_Å3_per_atom": 17.81, "magnetic_order": "none", "dimensions_of_bonding": 3, "is_polar": false, "nearest_neighbours_Å": {"Ni–P": 2.3, "Rh–P": 2.3, "Sr–P": 3.25}, "neighbours": {"Sr": "8 P at 3.25 Å [SrP₈ cube]", "Ni": "4 P at 2.30 Å and 4 Rh at 2.78 Å [NiP₄ tetrahedron, angles 106 to 118°]", "Rh": "4 P at 2.30 Å and 4 Ni at 2.78 Å [RhP₄ tetrahedron, angles 106 to 118°]", "P": "2 Ni at 2.30 Å, 2 Rh at 2.30 Å and 4 Sr at 3.25 Å"}, "shortest_distances_of_other_pairs_Å": {"Sr–Ni": 3.49, "Sr–Rh": 3.49, "Sr–Sr": 3.93, "Ni–Ni": 3.93, "Rh–Rh": 3.93}, "lowest_mixture_of_other_formulas": [{"formula": "SrRh2P2", "space_group": "P3_221", "share_of_atoms": 0.5, "formation_energy_eV_per_atom": -1.105, "structure_is_by_analogy": true}, {"formula": "SrNi5P3", "space_group": "Cmcm", "share_of_atoms": 0.36, "formation_energy_eV_per_atom": -0.764, "structure_is_from": "the Materials Project"}, {"formula": "Sr3P4", "space_group": "Fdd2", "share_of_atoms": 0.14, "formation_energy_eV_per_atom": -1.147, "structure_is_from": "the Materials Project"}], "energy_above_that_mixture_meV_per_atom": 68}, "notes_on_the_results": {"notes": ["Through its 8 P, Sr shares faces with 4 Sr, edges with 4 Sr, 4 Ni and 4 Rh, and corners with 8 Ni and 8 Rh. Through its 4 P, Ni shares edges with 4 Sr and 4 Rh, and corners with 8 Sr and 4 Ni (Ni–P–Ni 118°). Through its 4 P, Rh shares edges with 4 Sr and 4 Ni, and corners with 8 Sr and 4 Rh (Rh–P–Rh 118°).", "The formation energy is relative to fcc Sr (ferromagnetic in r²SCAN, unlike the real metal; the moments lower that metal by about 8 meV per Sr atom), ferromagnetic fcc Ni, fcc Rh and black P (measured enthalpies usually start from red P or else from white P, which lies higher).", "No lower state came from starting with parallel or opposed spins. The first, coarse run had moments, which died in the relaxation."]}, "run_times": {"relaxation_and_ground_state": ["The learned potential PET-OMat, first guess at the structure, which DFT may not use (5 atoms): 8 s on 4 vCPUs (Intel Xeon).", "r²SCAN single point, 10 runs: from 7 s (5 atoms, 400 k-points, light settings) to 27 s (10 atoms, 196 k-points, spin-polarised, light settings) on 4 vCPUs (AMD EPYC), summing to 2.1 min.", "r²SCAN single point (10 atoms, 288 k-points, spin-polarised, light settings): 18 s on 16 vCPUs (AMD EPYC).", "r²SCAN relaxation, 2 runs (5 atoms, 512 k-points, spin-polarised, 5 steps): 12 to 13 s each on 16 vCPUs (AMD EPYC).", "r²SCAN single point with band energies (5 atoms, 512 k-points, bands at 210 k-points): 16 s on 4 vCPUs (AMD EPYC).", "Together these used 22 vCPU-minutes."]}}